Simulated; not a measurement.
{"formula": "CaLaYAg", "space_group": "P4mm", "property": "magnetic ground state among collinear orders", "method": {"name": "r²SCAN", "program": "dft", "known_error": "On metals with no moment on V to Ni or in an f shell in our tests, it told rightly whether a magnet has a net moment or is an antiferromagnet in 4 of 7, gave moments to 7 of 18 that have no magnetic order, and made weak magnets' moments several times too large. Its competing phases and elements may have used any of our builds. Put on one zero, their energies agreed within 0.13 meV per atom in nine of ten, but about one magnetic run in fifty ended in another state."}, "notes": ["The moments are spins alone, and a site's is that within a sphere whose radius is about 0.4 of its atom's shortest bond.", "The polarisation is averaged over about 0.1 eV.", "r²SCAN can give a metal moments that are too large, or that the real one lacks, and can choose the wrong order."], "caution": "Some of these results are doubtful; see the notes after them.", "structure": {"cell": {"a": 3.683, "c": 9.277}, "sites": [["Ca", "1a", 0, 0, 0], ["La", "1b", 0.5, 0.5, 0.3314], ["Y", "1a", 0, 0, 0.6129], ["Ag", "1b", 0.5, 0.5, 0.7913]], "relaxed_in": "r²SCAN", "starting_structure": "a calculated one from the Alexandria database"}, "values": {"magnetic_order": "ferrimagnetic", "kind_of_order_is_decided_in_this_method": false, "net_moment_μB_per_formula_unit": 0.02, "magnetisation_T": 0.002, "site_moments_μB": {"Ca": [0.05, 0.01, -0.11], "Y": [0.13, 0.0, -0.24]}, "spin_polarisation_at_fermi_level_percent": 3, "list_of_orders": [{"order": "parallel spins on Y with the smaller Y opposed", "energy_meV_per_magnetic_atom": -20}, {"order": "parallel spins (0.4 μB on La)", "energy_meV_per_magnetic_atom": 0}, {"order": "spins opposed in none of the Y–Y pairs at 3.66 Å and all of the La–Y pairs at 7.31 Å (0.2 μB on La)", "energy_meV_per_magnetic_atom": 4.5}]}, "ground_state": {"method": "r²SCAN", "program": "dft", "energy_above_hull_meV_per_atom": 42}, "notes_on_the_results": {"notes": ["By their coarse meshes of k-points, the list's energies can be several meV off.", "The magnetic order is undecided, since a rougher run with opposed spins, which are slight within the atomic spheres, ended near or below parallel spins and wasn't followed up. The values are for the lowest of the other states. Spins are opposed in half of the Y–Y pairs at 3.68 Å and in all at 5.21 Å.", "No state is clearly lower than this one, of those found from eight collinear starts. The list's distances and energies, per magnetic atom, are from rougher runs with fewer k-points, on the structure relaxed from parallel spins. With the two compared states relaxed and with the full k-points, the best other state whose large spins aren't parallel lies 28 meV per magnetic atom higher. The list leaves out the state without moments, which lies at +60. One rougher run, whose opposed spins are slight within the atomic spheres, ended 2.9 meV per magnetic atom below parallel spins, and isn't counted among the other states. So parallel spins may lead by less or not at all. The atoms that count as magnetic here are 3/4 of the Y.", "In its magnetic order, a distortion shifts atoms by up to 0.03 Å, which is averaged out in the structure that is given."]}}